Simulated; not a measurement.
{"title": "XeF₂ breaking its Xe–F bond, on bare Co(0001)", "sort": "an etchant's dissociation", "process": "chemical etching, by neutral molecules or atoms in a vacuum, with no ions, light or solvent", "equation": "the surface + XeF₂(g) → F (on 3 Co) + XeF (on 2 Co)", "notation": "A star marks an atom that is bound to the rest of the solid, a dot a dangling bond, and (g) one molecule or atom in the gas.", "surface": "bare Co(0001).", "molecules": ["XeF₂, xenon difluoride"], "series": [{"series": "A molecule breaks one of its bonds on a bare surface (the surface: bare Co(0001))", "what_changes": "the etchant", "here": "XeF₂"}, {"series": "A molecule breaks one of its bonds on a bare surface (the etchant: XeF₂)", "what_changes": "the surface and its site", "here": "bare Co(0001)"}], "method": {"slab": "The slab was cut from the bulk crystal, with 4 atomic layers. The lowest 2 are held at the bulk's places. For this record DFT relaxed all but the 32 held atoms of the slab's 64 (Co₆₄), in a periodic cell of 9.85 by 9.85 Å at 120° (0.84 nm²) that is 25 Å high.", "dft": "Plane-wave PAW DFT, with a cutoff of 570 eV (around which the plane waves fade out), a 3×3 mesh of k-points shifted from Γ by 0.5 and 0.5 of a step, Gaussian smearing of 0.2 eV and a dipole correction. Each gas is one molecule in a box, at the same cutoff. Structures were converged on r²SCAN+rVV10's own forces, to 0.03 eV/Å unless a doubt says otherwise, by our optimiser, in which a learned potential only chooses the next point. Each energy is then a single point with a search for lower electronic states, magnetic ones included. That search keeps the metal's magnetic order.", "search": "Paths were searched with the potential PET-MAD (PET-MAD-S 1.6, learned from r²SCAN without spin), with D3(BJ) added. From 1 choice of reacting atoms it relaxed 80 poses with the bonds half made, tried to climb from 16 of them to saddles, and drove the bonds from 10 other starts, and found 10 paths, repeats included. One of the lowest paths was then tried in DFT. A lower path, or another reaction altogether, may exist. Any barrier between the gas and the path's start wasn't searched for in DFT. Beside those counts, a second search from 40 new starts, with another learned potential, offered DFT no further path. The lowest product was sought from poses of the whole gas, and then by 398 relaxations in another learned potential, with the fragments set down at random sites or as in like cases' products. DFT relaxed 4 of the forms that those searches gave. The times that are listed leave out those searches' runs on the potentials.", "zero_point_terms": "They are harmonic, from the vibrations of 4 atoms at and around the reacting bonds, with all the others held.", "warnings": "The optimiser's points go through the program's interface for dynamics, which can warn of a trajectory's energy whenever the search jumps to an unrelated structure. A real change of electronic state at a given structure shows against its single point, and is then listed as a doubt."}, "known_errors": ["This sort of step hasn't been checked against measurements. Where 17 saddles from the same search were set against experiments, mostly for small molecules on silicon and metals, r²SCAN+rVV10's energy from the gas was off by 0.38 eV on average (70% of their mean size), and too low in 16. In a related check of 14 measured bonds of H, O, Cl and I atoms to metals, r²SCAN+rVV10 overbound by a mean 12% (28% in the four with a halogen), where RPBE erred by 5%.", "In a random 44 steps with a whole barrier, a harder search from another seed moved that by a mean 0.04 eV (3%), and lowered no highest saddle by over 0.05 eV, but in two it found only a barrier 0.3 or 0.5 eV (5 or 48%) higher. Of eight with a partial or stray path, it lowered one by 1.05 eV (75% of those barriers' mean). Of 11 with no barrier, it gave a saddle in one. ", "Energies are electronic ones, extrapolated to no smearing, with no zero-point, thermal or entropy terms and no spin–orbit coupling. They hold for this slab and coverage, and the slab's size wasn't varied for this case."], "reacting_bonds": {"mechanism_searched": "One Xe–F bond parts. The halves were drawn towards open atoms of the surface, but are free to end anywhere, or to part further.", "site_and_mechanism": "with only F drawn to Co", "bonds_to_break": ["F66–Xe65"], "pairs_that_the_search_drew_together": ["Co49–F66"]}, "outcome": "No barrier was found along this path. DFT followed it downhill to the reacted state. It starts 0.26 eV below the reactants apart, with the gas's nearest atom 3.1 Å from one of the surface's.", "values": [{"quantity": "barrier from the path's start to its end", "definition": "No saddle was found, in r²SCAN+rVV10. The other methods didn't test that.", "eV": {"r²SCAN+rVV10": 0.0}}, {"quantity": "reaction energy", "definition": "The energy of the path's end less that of the reactants apart. It's negative where the step releases energy. The product is the minimum in which this path ends, and may not be the lowest.", "eV": {"r²SCAN+rVV10": -2.93, "rev-vdW-DF2": -2.31, "RPBE": -1.56}, "zero_point_term_to_add_eV": {"r²SCAN+rVV10": 0.0}}], "notes": ["A separate search over sites and conformers found no product of this equation alone that lies more than 0.05 eV below this path's."], "states": {"about": "All of these are r²SCAN+rVV10's, unless a key names another method. An atom's number is its place in the cell, and a bonded neighbour is any atom within about 1.3 times the sum of the covalent radii, which at a saddle can be a mere contact. Energies count from the surface before the step, with any arriving gas far away. Atoms' moments are Hirshfeld's. Where a molecule has no bound empty level, its LUMO is a state of its box. A d band's centre is taken from 10 eV below the Fermi level to 5 eV above. The dipole is the whole cell's, and is positive where its positive end is on top.", "in_order": [{"state": "the surface before the step", "is": "a minimum", "bonded_neighbours_Å": {"Co49": "9 Co at 2.39 to 2.46"}, "bader_charges_e": {"Co49": -0.02}, "moments_muB": {"cell": 114.56, "Co49": 1.8}, "work_function_eV": 5.11, "d_band_centres_from_the_fermi_level_eV": {"Co49": -1.72}, "cell's_moment_by_method_muB": {"r²SCAN+rVV10": 114.6, "rev-vdW-DF2": 106.6, "RPBE": 107.5}, "dipole_e_Å": 0.02}, {"state": "the arriving gas", "is": "a molecule of XeF₂", "lengths_Å": {"F66–Xe65": 1.99}, "bonded_neighbours_Å": {"Xe65": "F66 1.99, F67 1.99", "F66": "Xe65 1.99"}, "bader_charges_e": {"Xe65": 1.21, "F66": -0.6}, "homo_lumo_gap_eV": {"r²SCAN+rVV10": 4.71}}, {"state": "the path's start", "is": "no minimum, but the point from which DFT's free relaxation began, as the potential's search placed it", "energy_eV": -0.26, "lengths_Å": {"F66–Xe65": 2.03, "Co49–F66": 3.13}}, {"state": "the path's end", "is": "a minimum", "energy_eV": -2.93, "lengths_Å": {"F66–Xe65": 3.34, "Co49–F66": 2.04}, "bonded_neighbours_Å": {"Co49": "F66 2.04, 9 Co at 2.42 to 2.56", "Xe65": "F67 2.21, Co61 2.81, Co50 2.84", "F66": "Co53 2.01, Co54 2.03, Co49 2.04"}, "bader_charges_e": {"Co49": 0.23, "Xe65": 0.38, "F66": -0.71, "sum over the atoms from the gas": -0.97}, "moments_muB": {"cell": 115.31, "Co49": 1.92, "Xe65": 0.02, "F66": 0.11}, "work_function_eV": 6.87, "dipole_e_Å": -0.8, "other_bonds_since_the_reactants": "Co50–Xe65, Co53–F66, Co54–F66 and Co61–Xe65 formed"}]}, "structures": {"about": "Positions in Å of the reacting groups and the atoms that hold them, with the vacuum along +z. The minima and saddles are r²SCAN+rVV10's. The slab is periodic in its plane, so two bonded atoms may be printed a cell apart.", "the path's start": "Co49 1.23 0.72 12.01; Co50 -0.01 2.85 11.99; Co53 3.70 0.72 12.00; Co54 2.46 2.85 12.00; Co61 -1.23 0.72 11.99; Xe65 1.96 1.36 17.01; F66 2.04 1.32 14.98; F67 1.90 1.41 19.02", "the path's end": "Co49 1.20 0.67 12.08; Co50 -0.04 2.88 12.02; Co53 3.74 0.69 12.04; Co54 2.47 2.90 12.05; Co61 -1.25 0.71 12.02; Xe65 -0.63 1.74 14.56; F66 2.51 1.43 13.45; F67 -0.65 1.90 16.76"}, "run_times": ["search for the step's paths with the learned potential PET-MAD and D3(BJ) (67 atoms): 1,110 s on 16 vCPUs (AMD EPYC).", "starts for a second search with the learned potential PET-MAD and D3(BJ) (67 atoms): 302 s on 8 vCPUs (AMD EPYC).", "searches for saddles and their ends with a learned potential, and not DFT (67 atoms): 18 s on one shared H100.", "r²SCAN+rVV10 relaxation, with the learned potential PET-OMat choosing the steps (64 atoms): 1,861 s on 16 vCPUs (Intel Xeon).", "r²SCAN+rVV10 single point, with a search for lower electronic states, 7 runs (64 to 67 atoms): 505 to 1,372 s each on 16 vCPUs (AMD EPYC, AMD EPYC 9755, Intel Xeon, Intel Xeon 6975P-C).", "r²SCAN+rVV10 relaxation of a molecule in the DFT code, with the learned potential PET-MAD choosing the steps (3 atoms): 23 s on 8 vCPUs (AMD EPYC).", "r²SCAN+rVV10 single point of a molecule in the DFT code, with a search for lower electronic states (3 atoms): 21 s on 8 vCPUs (AMD EPYC).", "r²SCAN+rVV10 search for saddles and their ends in the DFT code, with the learned potential PET-MAD choosing the steps (67 atoms): 2,489 s on 16 vCPUs (AMD EPYC).", "r²SCAN+rVV10 relaxation, with the learned potential PET-MAD choosing the steps, 4 runs (67 atoms): 1,216 to 2,150 s each on 16 vCPUs (AMD EPYC 9755, Intel Xeon 6975P-C).", "rev-vdW-DF2 single point of a molecule in the DFT code, with a search for lower electronic states (3 atoms): 26 s on 8 vCPUs (Intel Xeon).", "RPBE single point of a molecule in the DFT code, with a search for lower electronic states (3 atoms): 15 s on 8 vCPUs (Intel Xeon).", "rev-vdW-DF2 single point, with a search for lower electronic states, 2 runs (64 to 67 atoms): 252 to 278 s each on 16 vCPUs (AMD EPYC, Intel Xeon).", "RPBE single point, with a search for lower electronic states, 2 runs (64 to 67 atoms): 338 to 551 s each on 16 vCPUs (AMD EPYC, Intel Xeon Platinum 8259CL).", "r²SCAN+rVV10 force constants by finite differences in the DFT code, 2 runs (64 to 67 atoms): 660 to 8,243 s each on 16 vCPUs (Intel Xeon).", "r²SCAN+rVV10 force constants by finite differences in the DFT code (3 atoms): 111 s on 8 vCPUs (Intel Xeon)."]}